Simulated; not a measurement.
{"formula": "CuNbO3F", "space_group": "P-1", "property": "Raman spectrum", "method": {"name": "harmonic modes at Γ, from force constants by displacements in r²SCAN, and Raman tensors by perturbation theory in PBEsol, with Placzek's formula for a powder's areas at 532 nm and 300 K, off resonance", "program": "The DFT code, with our own scripts for the modes, their symmetries and their areas", "known_error": "In our tests on 11 magnets with a gap, ten of them with a U, half of 62 measured Raman lines were met within 1.2%, and nine in ten within 3.8%."}, "notes": ["Strongest means of largest area. Widths aren't calculated, and a narrow line may stand taller.", "At third order the DFT code takes a magnet only in a GGA without a U, whose gap is usually far too narrow, and the response may then be several times too large. So the lines' areas, the permittivity and any longitudinal frequency are unsettled, and nothing that rests on them counts as a value.", "Only a few kinds of bond are examined in naming a mode's motion, so it may also stretch others.", "Scattering by magnons is left out.", "The remaining notes are on the crystal's structure and ground state.", "r²SCAN can choose the wrong magnetic order, or give one to a crystal that really has none."], "caution": "Some of these results are doubtful; see the notes after them.", "structure": {"cell": {"a": 3.779, "b": 6.62, "c": 6.593, "alpha": 66.76, "beta": 86.75, "gamma": 81.34}, "sites": [["Cu", "2i", 0.2136, 0.3552, 0.1914], ["Nb", "2i", 0.2352, 0.1641, 0.7798], ["O", "2i", 0.1759, 0.3955, 0.8878], ["O", "2i", 0.2217, 0.3079, 0.4892], ["O", "2i", 0.2516, 0.9179, 0.1458], ["F", "2i", 0.3331, 0.85, 0.7588]], "relaxed_in": "r²SCAN", "starting_structure": "a measured one from the Crystallography Open Database"}, "values": {"lines_allowed_by_symmetry": 18, "strongest_line_cm-1": null, "strongest_line_percent_of_area": null, "strongest_line_efficiency_1e-9_per_cm_per_sr": null, "total_efficiency_1e-9_per_cm_per_sr": null, "lines": [{"frequency_cm-1": 100, "symmetry": "Ag", "area_percent_of_strongest": null, "kinetic_energy_and_motion": "Cu 79%"}, {"frequency_cm-1": 123, "symmetry": "Ag", "area_percent_of_strongest": null, "kinetic_energy_and_motion": "Nb 37%, F 23%, Cu 22%"}, {"frequency_cm-1": 144, "symmetry": "Ag", "area_percent_of_strongest": null, "kinetic_energy_and_motion": "Nb 69%"}, {"frequency_cm-1": 151, "symmetry": "Ag", "area_percent_of_strongest": null, "kinetic_energy_and_motion": "Cu 48%, Nb 31%"}, {"frequency_cm-1": 170, "symmetry": "Ag", "area_percent_of_strongest": null, "kinetic_energy_and_motion": "Nb 50%, F 24%, O 17%"}, {"frequency_cm-1": 198, "symmetry": "Ag", "area_percent_of_strongest": null, "kinetic_energy_and_motion": "O 45%, F 27%, Cu 23%"}, {"frequency_cm-1": 225, "symmetry": "Ag", "area_percent_of_strongest": null, "kinetic_energy_and_motion": "O 39%, F 30%, Cu 16%"}, {"frequency_cm-1": 273, "symmetry": "Ag", "area_percent_of_strongest": null, "kinetic_energy_and_motion": "O 63%, F 25%"}, {"frequency_cm-1": 289, "symmetry": "Ag", "area_percent_of_strongest": null, "kinetic_energy_and_motion": "O 64%, F 23%"}, {"frequency_cm-1": 300, "symmetry": "Ag", "area_percent_of_strongest": null, "kinetic_energy_and_motion": "O 72%, F 20%"}, {"frequency_cm-1": 354, "symmetry": "Ag", "area_percent_of_strongest": null, "kinetic_energy_and_motion": "Cu 33%, F 26%, O 21%"}, {"frequency_cm-1": 390, "symmetry": "Ag", "area_percent_of_strongest": null, "kinetic_energy_and_motion": "O 63%, Cu 20%"}, {"frequency_cm-1": 398, "symmetry": "Ag", "area_percent_of_strongest": null, "kinetic_energy_and_motion": "F 53%, O 24%, Cu 17%"}, {"frequency_cm-1": 448, "symmetry": "Ag", "area_percent_of_strongest": null, "kinetic_energy_and_motion": "O 74%, F 16%; stretches Cu–O"}, {"frequency_cm-1": 473, "symmetry": "Ag", "area_percent_of_strongest": null, "kinetic_energy_and_motion": "O 87%"}, {"frequency_cm-1": 640, "symmetry": "Ag", "area_percent_of_strongest": null, "kinetic_energy_and_motion": "O 96%; stretches Nb–O"}, {"frequency_cm-1": 721, "symmetry": "Ag", "area_percent_of_strongest": null, "kinetic_energy_and_motion": "O 91%; stretches Nb–O and Cu–O"}, {"frequency_cm-1": 940, "symmetry": "Ag", "area_percent_of_strongest": null, "kinetic_energy_and_motion": "O 89%; stretches Nb–O and Cu–O"}], "optical_modes_by_where_symmetry_allows_them": {"Raman": "18Ag", "infrared": "15Au"}, "mean_electronic_permittivity_in_PBEsol": null}, "ground_state": {"method": "r²SCAN", "program": "dft", "energy_above_hull_meV_per_atom": 27, "magnetic_order": "antiferromagnetic"}, "notes_on_the_results": {"notes": ["By the unsettled areas, the line of largest area, at 354 cm⁻¹ and of symmetry Ag, has an efficiency of 1909 × 10⁻⁹ per cm and steradian, and 17% of the area of all the lines. Together, they have 11459 × 10⁻⁹ per cm and steradian.", "The line at 940 cm⁻¹ is 90% as strong as the strongest, so a small error could make them change places.", "In the vibration at 354 cm⁻¹, with the largest move of an atom taken as 0.1 Å, the first-order changes of length include −0.03 to +0.04 Å for Nb–O (1.77 to 1.98 Å long, and changing most at 1.91), −0.06 to +0.11 Å for Cu–O (1.86 to 1.96 Å long, and changing most at 1.96) and −0.13 Å for Nb–F (2.11 Å long).", "For the three strongest lines by the unsettled areas, the sites with at least 15% of the kinetic energy are: Cu (33%), F (26%), Nb (19%) and O1 (17%) in the Ag line at 354 cm⁻¹; O2 (82%) in the Ag line at 940 cm⁻¹; Cu (79%) in the Ag line at 100 cm⁻¹. An element's sites are numbered in the structure's order.", "With a least direct gap of only 0.80 eV in PBEsol, the Raman strengths are rough, and in our test a gap of 1.2 eV gave ZnO the wrong strongest line. They grow fast as a gap narrows, so any error in the gap shows in them, and a laser of 2.33 eV that is near the real gap, or above it, gives other strengths, by resonance.", "A separate calculation of its harmonic spectrum, by frozen waves, found no imaginary mode at its own wavevectors.", "The remaining notes are on the crystal's structure and ground state.", "Without a U, the gap in r²SCAN of a compound with moments on an open d shell can be several times too narrow."]}, "run_times": {"this_property": ["r²SCAN finite-difference Γ-point phonons with their ground state (24 atoms, 56 k-points, spin-polarised): 66 min on 16 vCPUs (AMD EPYC).", "PBEsol single point, 2 runs (24 atoms, spin-polarised): 8 s (36 k-points) and 18 s (144 k-points) on 16 vCPUs (AMD EPYC).", "PBEsol DFPT Raman tensors and χ⁽²⁾ with their ground state (24 atoms, 48 k-points, 240-point k-mesh for the field's response in a reduced basis, spin-polarised): 2.3 h on 32 vCPUs (AMD EPYC).", "PBEsol single point with band energies, 2 runs (24 atoms, 144 k-points, spin-polarised): 32 s (bands at 59 k-points) and 44 s (bands at 245 k-points) on 16 vCPUs (AMD EPYC).", "Together these used 91 vCPU-hours."]}}